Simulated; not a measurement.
{"formula": "Cu2CdGeTe2Se2", "space_group": "C2", "property": "point defect", "of": {"defect": "Li on Cd's site"}, "method": {"name": "r²SCAN+rVV10 supercell at one k-point, searched from several starting structures in PBEsol, corrected for its size, and set against HSE06's band edges", "program": "VASP 6.6.1, with our DFT code for the band edges and the permittivity, and pydefect 0.10.1 for the correction", "known_error": "Twenty-four acceptors' levels were 0.26 eV from measured ones on average, and mostly too deep; formation energies were 0.5 eV off for Schottky and Frenkel pairs, nearly all in halides, and a like calculation of neutral oxygen vacancies was 0.8 eV off."}, "notes": ["Charges from +1 to −1 were calculated, in a supercell of 48 atoms whose images lie 11.0 Å apart. There, at one mean-value k-point, away from Γ, VASP relaxed eight defect structures with PBEsol, and then, with r²SCAN+rVV10, the best at each charge that the defect held. A relaxation stops, often at its first step in the second functional, once it is predicted to gain under 4 meV more in the first or 8 meV in the second, and that gain is counted. One that runs out of steps may have up to 50 meV left. The size correction (after Kumagai and Oba) uses a static permittivity of 12.5 to 13.6 by axis, from our DFT code's perturbation theory with r²SCAN. That functional gives this crystal a direct gap of only 0.20 eV, so the permittivity is a rough one, from a coarse k-mesh that avoids the points of high symmetry.", "Only the nearest neighbours are listed, so longer bonds may be left out.", "The remaining notes are on the crystal's structure and ground state.", "The ground state's two gaps alone don't show whether spin–orbit coupling has inverted the bands.", "r²SCAN+rVV10 puts Cu's and Ag's filled d levels too high, so such a compound's gap is typically 0.6 to 1.1 eV too narrow, and can close."], "structure": {"cell": {"a": 12.835, "b": 5.953, "c": 5.943, "beta": 116.65}, "sites": [["Cu", "4c", 0.2498, 0, 0.2764], ["Cd", "2a", 0, 0.4912, 0], ["Ge", "2b", 0, 0.0285, 0.5], ["Te", "4c", 0.1401, 0.7749, 0.8708], ["Se", "4c", 0.1336, 0.2421, 0.3976]], "relaxed_in": "r²SCAN+rVV10", "starting_structure": "a calculated one from the Open Quantum Materials Database"}, "values": {"host_band_gap_eV": 0.79, "stable_charges": [0, -1], "transition_levels": [{"charges": "0/-1", "above_valence_band_eV": 0.04, "below_conduction_band_eV": 0.75, "kind": "shallow acceptor"}], "formation_energy_with_fermi_level_at_valence_band_top_eV": {"0": 0.62, "-1": 0.65}, "formation_energy_with_fermi_level_in_mid_gap_eV": 0.26, "growth_for_these_energies": {"favours_the_defect": "most", "chemical_potentials_from_elements_at_0_K_eV": {"Li": -2.0, "Cd": -0.95}, "in_equilibrium_with": ["the phases into which the crystal would decompose, in its place", "solid CdSe from the Materials Project", "solid GeTe from Alexandria", "solid Cu₅Ge₂Se₇ (structure by analogy)", "solid Cu₃GeTe₄ (structure by analogy)", "solid Li₂CdGeSe₄ from OQMD"]}}, "ground_state": {"method": "r²SCAN+rVV10", "program": "our DFT code", "energy_above_hull_meV_per_atom": 21, "magnetic_order": "none"}, "notes_on_the_results": {"notes": ["Aligned by the mean electrostatic potential, HSE06's valence-band top lies 0.45 eV below r²SCAN+rVV10's, and its conduction-band bottom 0.15 eV above r²SCAN+rVV10's, whose gap is 0.19 eV with the supercell's settings. These values leave out spin–orbit coupling, which narrows the ground state's gap by 0.07 eV. Unless it is said below, a deep level stays put while those edges move, so its depth changes by that edge's shift.", "The level (0/−1) is shallow: no deeper state of its hole was found by a search that began in PBEsol, and a hydrogen-like model with a calculated band mass of 0.49 free-electron masses binds it by roughly 0.038 eV.", "At a charge of −1, it has 2 Se at 2.55 Å and 2 Te at 2.78 Å, where Cd had 2 Se at 2.66 Å and 2 Te at 2.81 Å.", "These energies put the crystal 21 meV per atom above its competing phases of other formulas, which is within the functional's error, so it is taken as level with them, which narrows the chemical potentials' range or fixes them.", "With the Fermi level less than 0.13 eV below the conduction-band bottom its energy is below zero, so it would form until it had pushed the Fermi level back."]}, "run_times": {"this_property": ["Our DFT code, r²SCAN single point, 2 runs (8 atoms): 12 s (48 k-points) and 20 s (200 k-points) on 4 vCPUs (AMD EPYC).", "Our DFT code, r²SCAN single point with band energies (8 atoms, 135 k-points, bands at 179 k-points): 12 s on 16 vCPUs (Intel Xeon).", "Our DFT code, r²SCAN single point with band energies (8 atoms, 135 k-points, bands at 5 k-points): 14 s on 4 vCPUs (AMD EPYC).", "Our DFT code, HSE06 single point with band energies, 2 runs (8 atoms, 75 k-points): 2.1 min (bands at 1 k-point) and 2.5 min (bands at 5 k-points) on 16 vCPUs (AMD EPYC).", "Our DFT code, HSE06 single point (8 atoms, 75 k-points): 99 s on 16 vCPUs (AMD EPYC).", "Our DFT code, r²SCAN single point with band energies (8 atoms, 5×5×5 k-mesh, bands at 4 k-points): 20 s on 4 vCPUs (AMD EPYC).", "Our DFT code, r²SCAN DFPT permittivity and Born charges with their ground state (8 atoms, 42 k-points): 3.2 min on 16 vCPUs (AMD EPYC).", "Our DFT code, r²SCAN DFPT Γ-point phonons with their ground state (8 atoms, 42 k-points): 15 min on 16 vCPUs (AMD EPYC).", "pydefect, finite-size charge corrections, 7 runs: 2 s each on 4 vCPUs (AMD EPYC), summing to 14 s.", "Its runs, timed or not, include those on the perfect crystal, and any on an element, but not those behind its hull of competing phases."]}}